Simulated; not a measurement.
{"formula": "Sr3Au4Sb4", "space_group": "Immm", "property": "Bader charges", "method": {"name": "r²SCAN+rVV10, with Bader's analysis of the density", "program": "our DFT code", "known_error": "In our tests on over 100 crystals, our DFT code's and VASP's mean charges of an element differed by 0.01 e in the median, and by about 0.3 e at most, in perchlorates, where our DFT code's match a calculation with all the electrons."}, "notes": ["Sites are numbered by element in the order of the structure's list, and are given only where an element's atoms differ by 0.05 e or more.", "A Bader charge is not an oxidation state: in a salt it's usually smaller, and in an alloy it also counts how the atoms share the space.", "Our own script averages the atoms' charges, and gives any maximum of the density on a bond between two like atoms of a non-metal or metalloid to those atoms.", "Electrons between the atoms, as in an electride, count as an atom's unless the density has a maximum there.", "The values leave out spin–orbit coupling."], "values": {"mean_charges_e": {"Sr": 1.47, "Au": -0.88, "Sb": -0.23}, "charges_of_unlike_sites_e": {"Sb1": 0.03, "Sb2": -0.49}, "mean_basin_volumes_Å3": {"Sr": 20.2, "Au": 29.3, "Sb": 29.8}}, "structure": {"cell": {"a": 4.47, "b": 4.671, "c": 28.467}, "sites": [["Sr", "2a", 0, 0, 0], ["Sr", "4j", 0.5, 0, 0.3571], ["Au", "4i", 0, 0, 0.4529], ["Au", "4j", 0.5, 0, 0.1888], ["Sb", "4i", 0, 0, 0.2516], ["Sb", "4j", 0.5, 0, 0.0956]], "relaxed_in": "r²SCAN+rVV10", "starting_structure": "a calculated one from the Alexandria database"}, "ground_state": {"method": "r²SCAN+rVV10", "program": "our DFT code", "energy_above_hull_meV_per_atom": 100, "magnetic_order": "none"}, "run_times": {"this_property": ["Our DFT code, r²SCAN+rVV10 single point with Bader charges (11 atoms, 288 k-points): 12 s on 16 vCPUs (AMD EPYC)."]}}